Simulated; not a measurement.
{"formula": "Sc3Te4", "space_group": "C2/m", "property": "surface energy and work function", "of": {"face": "(0 0 1)", "terminations": ["half a plane of Sc, with Te at 1.14 Å beneath it as cut", "half a plane of Sc, with Te at 1.50 Å beneath it as cut"]}, "method": {"name": "r²SCAN+rVV10 on a slab", "program": "dft", "known_error": "In our r²SCAN tests on four faces of Fe and Ni, work functions were 0.25 to 1.0 eV too low, and Fe's mean surface energy matched measurement; other magnets' are untested."}, "notes": ["The slab was started in the crystal's magnetic order, and no other was tried at the face.", "The surface stress is rough: in our test on one face of a metal, it went from 0.8 to 1.9 N/m with the mesh and the thickness.", "The cut leaves half of one plane on each side, and a face that ends in a whole plane can have very different values.", "The cut breaks 12.8 Sc–Te (2.88 to 2.98 Å) and 1.6 Sc–Sc (3.42 Å) bonds per nm², for the two new faces together.", "The slab's two sides differ, so its energy and stress are their means, and any pair of numbers is in the order of the terminations.", "The slab is bare and stoichiometric. A learned potential (PET-OMat) chose its cut and starting positions, from which r²SCAN+rVV10 relaxed it, with its middle held. A reconstruction may have been missed, and no other thickness was tried.", "The values leave out spin–orbit coupling."], "caution": "The crystal's structure or ground state is in some doubt; see the notes after the results.", "structure": {"cell": {"a": 15.221, "b": 4.114, "c": 7.209, "beta": 117.87}, "sites": [["Sc", "2a", 0, 0, 0], ["Sc", "4i", 0.254, 0, 0.2735], ["Te", "4i", 0.1182, 0, 0.4528], ["Te", "4i", 0.3709, 0, 0.0373]], "relaxed_in": "r²SCAN+rVV10", "starting_structure": "a calculated one from the Alexandria database", "slab": {"atoms": 56, "thickness_A": 12.7, "surface_cell": {"a": 8.23, "b": 15.22, "gamma": 90.0}}}, "values": {"mean_surface_energy_J_per_m2": 0.99, "work_function_eV": [3.59, 3.14], "mean_tensile_surface_stress_averaged_over_directions_N_per_m": -0.1, "outer_atoms_move_out_from_slab_middle_A": [{"Sc": -0.6}, {"Sc": -0.53}]}, "ground_state": {"method": "r²SCAN+rVV10", "program": "dft", "energy_above_hull_meV_per_atom": 5, "magnetic_order": "antiferromagnetic", "kind_of_order_is_decided_in_this_method": false}, "notes_on_the_results": {"notes": ["Another cut of this face gives 0.93 J/m², as the mean of its two sides.", "The remaining notes are on the crystal's structure and ground state.", "The crystal lies 5 meV per atom above another structure of this formula, one built by analogy with a form of Y₃Te₄, in space group Pbam.", "The magnetic order is undecided, since the lowest states are too close to rank with confidence. DFT often gives a metal weak moments that the real one lacks, so this one's may not be real."]}, "run_times": {"this_property": ["The learned potential PET-OMat, first guess at the structure, which DFT may not use (14 atoms): 9 s on 4 vCPUs (AMD EPYC).", "The learned potential PET-OMat, screening and relaxations of candidate slabs, 3 runs (at most 96 atoms): from 61 s (1 face) to 2.4 min (16 faces) on 16 vCPUs, summing to 4.8 min.", "r²SCAN+rVV10 relaxation in a fixed cell, 4 runs (spin-polarised, cell with vacuum): from 93 s (56 atoms, 15 k-points, 4 steps) to 15 min (56 atoms, 15 k-points, 6 steps) on 16 vCPUs, summing to 21 min.", "r²SCAN+rVV10 single point, 8 runs (spin-polarised): from 66 s (14 atoms, 588 k-points) to 16 min (56 atoms, 28 k-points, cell with vacuum) on 16 vCPUs, summing to 32 min.", "Together these used 15 vCPU-hours.", "These runs were for 4 cuts of its faces together."]}}